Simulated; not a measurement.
{"what": "One C atom of 25 eV hits a rearranged form of amorphous Si₃N₄ with F and NH, along the normal, as an ion from a plasma would", "aimed_at": "a point 0.1 Å from the highest Si atom", "series": "Other records change one of the energy, the projectile, the angle, the aim and the surface.", "method": "Born–Oppenheimer dynamics on r²SCAN forces from plane-wave PAW DFT in VASP, at a cutoff of 400 eV, with the PAW files Si_GW, N_GW_new, H_GW, F_GW_new and C_GW_new, the Γ point, Gaussian smearing of 0.08 eV and no dipole correction. Our script moved the atoms by velocity Verlet, with a varying time step. The slab was relaxed in r²SCAN, to forces of 0.02 eV/Å, and starts at rest, with no thermal or zero-point motion. The C arrives as a neutral atom with 25 eV far from the surface, and stands for an ion that has been neutralised on its way in. It starts spin-polarised, and the total spin is free to change. A lower spin is tried as it nears an atom, and is taken once it's the lower state, with the difference going into the projectile's motion. The atoms at the slab's back are on weak springs, with friction and a mass of at least 16 daltons, so that they take up the shock as a deep solid would. Atoms over 6.1 Å to the side of the first contact have a weaker friction, which takes up what would have spread sideways, unless the projectile has touched them or they're off their sites. Spin-polarised states are tried as atoms come loose. They're also tried every 70 steps while a bond is broken. From 19 fs on, up to 32 more trials come every four steps while a recoil of B, C, N, O, S, Se, Mo or W that has been torn from its bonds has no moment, or has come back with a high spin (when a lower one is tried), and up to 20 of them every ten steps while a bond is broken and there's no spin. A torn recoil counts as loose. If a trial's state is lower, and the atom or group that gains the moment is loose, that gets the difference back as motion, having been pulled back by too high a state. Otherwise the difference is lost. Whatever comes clear of the slab is taken out of the cell, and its energy is corrected for the rest of its way by calculating it and the slab apart. The run ends 60 fs after the last atom had 1 eV or was on its way out, or at a limit of time or steps. It goes on for up to 510 fs after the hardest collision while a halogen, or a projectile heavier than He, is driven in and most of the energy is potential, since it may then rebound. If a bond has changed, an atom other than H is over 2 Å from its place, or the slab has gained or lost an atom, it's then relaxed with its back held, which is a sudden quench.", "surface": "The slab was cut from a glass that learned NEP potentials quenched from the melt, and that r²SCAN+rVV10 relaxed to zero stress. Its lower part is held, and the cut bonds there are capped with H. The learned PET-MAD-S 1.6 annealed both the glass and the slab's top, and r²SCAN+rVV10 then chose among several forms. This is one patch of 1.2 nm² of one glass, whose sites differ from each other and from other patches'. Its top has tetrahedra that share an edge, which may be unusually reactive. All that, and any count in its name, describes the surface as it was first made. A further search with nothing added, on learned potentials and then in DFT, found a rearranged form, which is the start here. Its energy against the first, in eV a cell, is -0.44 in r²SCAN+rVV10, -0.82 in RPBE and -0.46 in rev-vdW-DF2. Back bonds broken: 2 Si–N. New ones: 2 Si–N. Pairs of tetrahedra that share an edge, which may be unusually reactive: 6, against 5 at first. A real surface needn't have this form. For this impact it was repeated sideways, to 2 times the area. The cell is Si₆₂N₈₂F₁₀H₃₆, over 233 Å², and 8.8 Å thick. Here only 54 atoms count as its back, and the rest are free.", "known_errors": "This is one trajectory, and no yield or mean. The first collision changes smoothly with the aim and the energy, but what leaves and what damage stays can change wholly with a shift of a few tenths of an Å, as a real surface's vibrations would bring. The surface is undamaged, where one under a plasma is soon disordered. The electrons stay in their ground state, so an ion's neutralisation energy and any heating of the electrons are left out. Along the part of its path that lies no more than 1 Å outside the slab, Lindhard and Scharff's formula puts the projectile's loss to them at 1.6 eV (6% of its energy), which is only a rough guide for so slow an atom, and ignores the slab's gap, which should lessen it. A real atom needs spin–orbit coupling to change its total spin, and so may well keep it through a collision in which this one loses it. The usual cells' sizes and frictions were tested with the learned potential NEP89 and a ZBL repulsion, on 780 impacts of Ar at 25 to 75 eV on 13 surfaces, against cells of about 800 to 1,500 atoms, which for the amorphous ones were wider but no deeper. The projectile's fate was the same in 97%, and the energy that it kept differed by a mean 0.4% of the impact's. Where either cell lost an atom off its top, both lost as many in about 70%. The counts of broken bonds differed by 28% of their mean. This sort of impact hasn't been checked against measurements.", "depths": "Depths count down from the host's top, which is the highest atom of its own elements in the slab at rest, outside any loose molecule, and are negative above that. Bonds are judged by distance.", "first_atoms_near_the_line_of_flight_in_r²SCAN": [{"atom": "F", "depth_Å": -0.63, "off_the_line_by_Å": 0.69, "bonded_to": "1 Si", "its_shortest_bond_Å": 1.59, "Bader_charge_e": -0.84}, {"atom": "Si", "depth_Å": 0.82, "off_the_line_by_Å": 0.1, "bonded_to": "3 N and 1 F", "its_shortest_bond_Å": 1.59, "Bader_charge_e": 3.11}, {"atom": "N", "depth_Å": 0.68, "off_the_line_by_Å": 1.72, "bonded_to": "3 Si", "its_shortest_bond_Å": 1.72, "Bader_charge_e": -2.3}, {"atom": "N", "depth_Å": 1.51, "off_the_line_by_Å": 1.53, "bonded_to": "3 Si", "its_shortest_bond_Å": 1.74, "Bader_charge_e": -2.3}], "outcome_in_r²SCAN": "The C stays, and once relaxed lies 0.5 Å above the host's top, bonded to 1 Si and 1 N (1.43 to 1.87 Å). Nothing leaves within 323 fs. Once relaxed, atoms of the slab that have moved by over 1 Å: 2 F and 1 H (the deepest began 1.0 Å beneath the host's top), of which 1 took a like atom's place. The furthest move is 3.02 Å. Bonds between its remaining atoms that are broken: 2 Si–F and 1 N–H. New ones: 1 Si–F, 1 Si–N and 1 F–H (1.06 to 2.06 Å). Still in the cell, but no longer within a bond's length of the slab: HF.", "the_trajectory_in_r²SCAN": {"fs": 323, "steps": 279, "the_projectile's_greatest_depth_Å": 0.27, "its_closest_approaches_Å": {"F": 1.02, "H": 2.63, "N": 1.22, "Si": 1.51}, "falls_to_a_lower_electronic_state": ["0.21 eV at 34 fs", "0.07 eV at 301 fs"], "greatest_kinetic_energy_of_one_of_the_slab's_atoms_eV": {"Si": {"in_the_trajectory": 1.13, "from_a_head-on_collision_of_two_free_atoms": 20.98}, "N": {"in_the_trajectory": 0.9, "from_a_head-on_collision_of_two_free_atoms": 24.85}, "F": {"in_the_trajectory": 9.12, "from_a_head-on_collision_of_two_free_atoms": 23.73}, "H": {"in_the_trajectory": 0.29, "from_a_head-on_collision_of_two_free_atoms": 7.14}}, "where_the_energy_is_at_the_end_eV": {"the_motion_of_all_that_left": 0.0, "the_motion_of_all_that_stayed": 7.07, "potential_energy": 8.1, "taken_up_by_friction": 9.82, "lost_in_changes_of_electronic_state": 0.2, "lost_by_the_total's_error": -0.18}, "some_steps": {"columns": ["fs", "the projectile's depth, Å", "its kinetic energy, eV", "its nearest atom, Å", "the slab's kinetic energy, eV", "the potential energy, eV"], "rows": [[0.4, -3.51, 25.06, "F 2.96", 0.0, -0.06], [3.6, -2.88, 25.11, "F 2.35", 0.0, -0.11], [6.7, -2.25, 24.89, "F 1.76", 0.01, 0.11], [9.9, -1.63, 21.94, "F 1.22", 0.11, 2.93], [12.2, -1.23, 14.39, "F 1.02", 2.08, 8.57], [13.9, -1.02, 13.42, "F 1.11", 5.95, 5.59], [18.1, -0.59, 13.04, "Si 1.64", 9.48, 2.46], [22.4, -0.26, 13.35, "N 1.40", 9.82, 1.77], [50.4, -0.07, 1.85, "F 1.80", 11.03, 12.0], [119.3, -1.93, 0.44, "N 2.72", 9.87, 13.26], [215.9, -1.12, 1.06, "N 2.14", 8.57, 9.87], [293.9, -0.25, 0.36, "N 1.30", 6.14, 9.63]]}}, "the_hardest_collision": {"about": "The step with the greatest force on the projectile, before anything had left. Its potential energy counts from the slab at rest and the projectile far away, and is a single point in each method on r²SCAN's structures.", "fs": 12.2, "depth_Å": -1.23, "nearest_atom": "F", "distance_Å": 1.02, "r²SCAN_force_eV_per_Å": 45.0, "the_projectile's_kinetic_energy_eV": 14.39, "potential_energy_eV": {"r²SCAN": 8.57, "r²SCAN+rVV10": 8.48, "PBEsol": 7.91, "RPBE": 8.88}, "the_methods'_spread": "0.97 eV, which is 4% of the impact's energy", "potential_energy_in_tests_eV": {"r²SCAN with more k-points": 8.57}}, "afterwards": {"about": "The slab was relaxed in r²SCAN to forces of 0.06 eV/Å, which can leave a few tenths of an eV of strain. The lasting energy is that of this slab over the untouched slab's and the free projectile's. The other methods' are single points on r²SCAN's structures.", "lasting_energy_eV (negative is downhill)": {"r²SCAN": 0.91, "r²SCAN+rVV10": 0.78, "PBEsol": -0.1, "RPBE": 0.79}, "methods_on_its_sign": "too near zero to tell", "starting_places_with_no_like_atom_within_1_Å": "1 F and 1 H", "the_projectile's_place": "0.43 -0.93 0.54", "the_furthest_moves_of_over_1_Å": ["F from -0.57 0.39 0.63 to -3.10 1.51 -0.56", "F from -3.28 1.60 -0.72 to -5.31 2.90 -0.95", "H from -3.44 3.72 -0.99 to -4.49 3.47 -1.30"]}, "starting_structure": {"about": "36 atoms at and beneath the first contact, relaxed in r²SCAN. All places are in Cartesian Å, with x and y from the aim, and z from the host's top. The line of flight crosses x = y = 0 at z = -0.82.", "cell": [[-10.136, 10.854, 0.0], [-11.321, -10.854, 0.0], [0.0, 0.0, 22.8]], "r²SCAN_gap_on_these_k-points_eV": 4.48, "atoms": ["H -0.74 -4.56 0.65", "F -0.57 0.39 0.63", "F 4.21 -1.26 0.61", "N -0.95 -3.81 0.00", "F 0.01 3.48 -0.33", "H -4.29 -0.76 -0.58", "N 0.83 -1.51 -0.68", "F -3.28 1.60 -0.72", "H -3.97 -2.93 -0.75", "Si -0.09 -0.03 -0.82", "Si 4.26 -1.42 -0.97", "H -3.44 3.72 -0.99", "Si 0.14 -3.04 -1.05", "N -4.80 -1.24 -1.32", "Si -2.01 -3.96 -1.37", "N 3.33 -2.83 -1.45", "N 0.87 1.25 -1.51", "H 3.93 2.52 -1.72", "N 3.14 -0.34 -1.73", "Si 0.15 2.81 -1.78", "N -1.55 -0.13 -1.82", "Si 2.08 -1.66 -1.86", "N 1.16 -4.24 -1.93", "Si -2.51 1.27 -2.09", "N -1.12 -2.73 -2.20", "N -1.48 2.64 -2.41", "Si 2.34 0.97 -2.44", "N 3.35 2.30 -2.53", "N 1.06 3.92 -2.77", "Si -1.52 -1.33 -3.12", "N -3.85 0.73 -3.13", "N 1.21 -1.76 -3.31", "N -3.04 -1.89 -3.71", "N 1.73 0.82 -4.09", "N -0.88 -0.31 -4.52", "Si 0.84 -0.61 -4.52"]}, "run_times": ["r²SCAN relaxation in VASP, 2 runs (190 atoms): 3,212 to 3,741 s each on 32 vCPUs (AMD EPYC, Intel Xeon).", "single points of a free atom or molecule in VASP, in several spin states (r²SCAN) (1 atoms): 41 s on 16 vCPUs (Intel Xeon).", "a leg of a r²SCAN trajectory in VASP, 12 runs (191 atoms): 4,814 to 7,852 s each on 32 vCPUs (AMD EPYC, Intel Xeon).", "r²SCAN relaxation in VASP, after an impact (191 atoms): 7,228 s on 32 vCPUs (AMD EPYC).", "single points in VASP (r²SCAN, r²SCAN+rVV10, PBEsol, RPBE), 3 runs (190 to 191 atoms): 456 to 1,173 s each on 32 vCPUs (AMD EPYC, Intel Xeon).", "single points of a free atom or molecule in VASP, in several spin states (r²SCAN, r²SCAN+rVV10, PBEsol, RPBE) (1 atoms): 68 s on 16 vCPUs (Intel Xeon).", "r²SCAN single point in VASP, with Bader's charges by critic2 (190 atoms): 361 s on 32 vCPUs (AMD EPYC).", "single point in VASP (r²SCAN), 2 runs (190 to 191 atoms): 595 to 2,315 s each on 32 vCPUs (AMD EPYC, Intel Xeon)."]}